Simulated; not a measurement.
{"formula": "GaNb4Te8", "space_group": "R3m", "property": "band gap and magnetic moments under pressure", "method": {"name": "r²SCAN+rVV10, from cells of slightly less and more volume with the shape and atoms relaxed, at 0 K", "program": "dft", "known_error": "In our tests of r²SCAN on nine mostly stiff crystals without moments, the gap's dE/d ln V was on average 1.0 eV from the measured one and its dE/dP 7 meV per GPa, though a soft crystal's error per GPa can be many times that, and those tests say nothing of a magnet's slopes."}, "notes": ["The slopes leave out spin–orbit coupling, which can change them.", "The remaining notes are on the crystal's structure and ground state.", "r²SCAN+rVV10 can choose the wrong magnetic order, or give one to a crystal that really has none."], "caution": "The crystal's structure or ground state is in some doubt; see the notes after the results.", "values": {"gap_slope_with_pressure_meV_per_GPa": -33.7, "gap_slope_with_log_volume_eV": 2.08, "least_direct_gap_slope_with_log_volume_eV": 2.06, "log_moment_slope_with_log_volume": 4.28, "hydrostatic_bulk_modulus_GPa": 61.8}, "structure": {"cell": {"a": 7.859, "c": 19.689}, "sites": [["Ga", "3a", 0, 0, 0], ["Nb", "3a", 0, 0, 0.3895], ["Nb", "9b", 0.2044, 0.7956, 0.1975], ["Te", "3a", 0, 0, 0.1337], ["Te", "3a", 0, 0, 0.6357], ["Te", "9b", 0.1804, 0.8196, 0.4482], ["Te", "9b", 0.1795, 0.8205, 0.9491]], "relaxed_in": "r²SCAN+rVV10", "starting_structure": "a calculated one, made by putting other elements into a structure from the Materials Project or the Crystallography Open Database and relaxing it with the learned potential PET-OMat"}, "ground_state": {"method": "r²SCAN+rVV10", "program": "dft", "energy_above_hull_meV_per_atom": 12, "band_gap_eV": 0.26, "band_gap_with_spin_orbit_eV": 0.23, "magnetic_order": "ferromagnetic"}, "notes_on_the_results": {"notes": ["With 1% less and more volume (steps of 0.01 in ln V), and the shape and atoms relaxed, in the same magnetic order, the pressure changes by +0.64 and −0.60 GPa, which is a bulk modulus of 61.8 GPa. Each 1% of volume changes a by 0.34% and c by 0.32%.", "The r²SCAN+rVV10 gap changes by −21 meV when squeezed and by +21 meV when stretched, so dE/d ln V is 2.08 eV and dE/dP is −33.7 meV per GPa.", "The least direct gap changes by −19 meV when squeezed and by +22 meV when stretched, so its dE/d ln V is 2.06 eV and its dE/dP is −33.3 meV per GPa.", "The integral of the spin density's size, which is 0.12 μB per atom, changes by −3.71% when squeezed and by +4.86% when stretched, so d ln m/d ln V is 4.28. The net moment doesn't change.", "The remaining notes are on the crystal's structure and ground state.", "The crystal's relaxation began in space group F-43m with 13 atoms in the primitive cell, and didn't keep that symmetry.", "Calculated moments can open a gap as narrow as this crystal's in one that is really a metal, as r²SCAN's do in TaSe₂, though a real gap may also be wider."]}, "run_times": {"this_property": ["r²SCAN+rVV10 relaxation in a fixed cell, 5 runs (13 atoms, 5×5×5 k-mesh, spin-polarised): from 18 s (1 step) to 57 s (6 steps) on 16 vCPUs (AMD EPYC), summing to 2.9 min.", "r²SCAN+rVV10 single point with band energies, 3 runs (13 atoms, 5×5×5 k-mesh, spin-polarised): from 23 s to 32 s (both of those: bands at 64 k-points) on 16 vCPUs (AMD EPYC), summing to 87 s.", "Together these used 70 vCPU-minutes."]}}